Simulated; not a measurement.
{"formula": "W2MoTe6", "space_group": "P3m1", "property": "phonon spectrum", "method": {"name": "harmonic phonons by finite displacements in r²SCAN+rVV10", "program": "Our DFT code for the forces and phonopy 4.13 for the interpolation, with our own scripts for the force constants and sums", "known_error": "In our tests of r²SCAN, 11 of 136 crystals with a measured structure had an imaginary mode, and in 7 crystals whose lowest mode was at 20i to 73i cm⁻¹, VASP's lay within 9 cm⁻¹ of it."}, "notes": ["The force constants are from frozen waves at 4 distinct wavevectors, on a superlattice that is at least 7 Å across.", "The LO–TO splitting is from Born charges and ε∞ found by perturbation theory in our DFT code with r²SCAN.", "The zone's boundary is listed only where a wave doubles the cell.", "The dispersion's lines are in the reciprocal axes of the conventional cell, and run from Γ up to the wave that doubles the primitive cell. A point with * is interpolated, which is least sure for the lowest branches, and can make a real mode imaginary. At ζ = 0 the longitudinal modes have their shift for that direction. On a superlattice under 10 Å across, a low mode with * can be off by half or more, as one was in our test of HfVGe.", "A negative frequency is an imaginary one.", "The values leave out spin–orbit coupling.", "The remaining notes are on the crystal's structure and ground state.", "Without spin–orbit coupling, a narrow gap in r²SCAN+rVV10 of a compound of Sb, Te, Hg or Tl can be too wide as well as too narrow.", "With spin–orbit coupling a gap in r²SCAN+rVV10 is usually too narrow, so it needn't be nearer the real one than the gap without."], "caution": "Some of these results are doubtful; see the notes after them.", "values": {"has_imaginary_modes": true, "most_imaginary_frequency_cm-1": -8, "most_imaginary_at": "A", "highest_frequency_cm-1": 293, "optical_frequencies_at_gamma_cm-1": [7, 7, 19, 19, 26, 29, 119, 119, 123, 123, 124, 124, 176, 181, 183, 199, 199, 200, 200, 238, 238, 245, 247, 293], "frequencies_at_zone_boundary_cm-1": {"A": [-8, -8, 11, 11, 14, 17, 18, 18, 32, 119, 119, 123, 123, 124, 124, 176, 181, 183, 199, 199, 200, 200, 238, 238, 246, 247, 293], "L": [72, 73, 78, 80, 82, 99, 102, 106, 107, 133, 139, 140, 151, 156, 159, 165, 172, 173, 196, 196, 208, 208, 213, 214, 235, 241, 257], "M": [72, 73, 78, 80, 82, 99, 102, 106, 107, 133, 139, 140, 151, 157, 159, 165, 172, 173, 196, 196, 208, 208, 213, 214, 235, 241, 257]}, "dispersion_cm-1": {"(ζ, 0, 0)": {"ζ = 0": [0, 0, 0, 7, 7, 19, 19, 26, 29, 119, 119, 123, 123, 124, 124, 176, 181, 183, 199, 200, 200, 203, 238, 242, 245, 247, 293], "ζ = 1/4*": [50, 52, 55, 62, 63, 67, 73, 74, 88, 126, 131, 132, 142, 148, 149, 162, 166, 166, 198, 198, 211, 212, 228, 229, 237, 248, 274], "ζ = 1/2": [72, 73, 78, 80, 82, 99, 102, 106, 107, 133, 139, 140, 151, 157, 159, 165, 172, 173, 196, 196, 208, 208, 213, 214, 235, 241, 257]}, "(ζ, ζ, 0)": {"ζ = 0": [0, 0, 0, 7, 7, 19, 19, 26, 29, 119, 119, 123, 123, 124, 124, 176, 181, 183, 199, 200, 200, 203, 238, 242, 245, 247, 293], "ζ = 1/3*": [79, 79, 98, 101, 103, 103, 104, 108, 118, 144, 147, 150, 150, 152, 154, 156, 158, 159, 195, 195, 209, 210, 211, 211, 230, 244, 253], "ζ = 1/2": [72, 73, 78, 80, 82, 99, 102, 106, 107, 133, 139, 140, 151, 157, 159, 165, 172, 173, 196, 196, 208, 208, 213, 214, 235, 241, 257]}, "(0, 0, ζ)": {"ζ = 0": [0, 0, 0, 7, 7, 19, 19, 26, 29, 119, 119, 123, 123, 124, 124, 176, 181, 183, 199, 199, 200, 200, 238, 238, 246, 247, 293], "ζ = 1/4*": [-6, -6, 8, 10, 10, 19, 19, 22, 31, 119, 119, 123, 123, 124, 124, 176, 181, 183, 199, 199, 200, 200, 238, 238, 246, 247, 293], "ζ = 1/2": [-8, -8, 11, 11, 14, 17, 18, 18, 32, 119, 119, 123, 123, 124, 124, 176, 181, 183, 199, 199, 200, 200, 238, 238, 246, 247, 293]}}, "density_of_states": {"bin_width_cm-1": 20, "percent_of_modes": [0, 2, 4, 11, 12, 5, 9, 15, 9, 8, 12, 6, 6, 2, 1], "percent_imaginary": "<0.1"}, "mean_frequency_cm-1": null, "zero_point_energy_meV_per_atom": null, "vibrational_entropy_J_per_K_mol_atoms": null, "isochoric_heat_capacity_J_per_K_mol_atoms": null}, "structure": {"cell": {"a": 3.538, "c": 22.046}, "sites": [["W", "1a", 0, 0, 0], ["W", "1b", "1/3", "2/3", 0.3224], ["Mo", "1a", 0, 0, 0.6445], ["Te", "1a", 0, 0, 0.2408], ["Te", "1a", 0, 0, 0.404], ["Te", "1b", "1/3", "2/3", 0.0816], ["Te", "1b", "1/3", "2/3", 0.563], ["Te", "1b", "1/3", "2/3", 0.7259], ["Te", "1b", "1/3", "2/3", 0.9184]], "relaxed_in": "r²SCAN+rVV10", "starting_structure": "a calculated one from the Alexandria database"}, "ground_state": {"method": "r²SCAN+rVV10", "program": "our DFT code", "energy_above_hull_meV_per_atom": 32, "magnetic_order": "none"}, "notes_on_the_results": {"notes": ["There are imaginary modes at 1 of the 4 wavevectors that were calculated. The lowest calculated mode is 8i cm⁻¹ at A. It has 63% of its kinetic energy on Te and 27% on W, and moves the atoms mostly perpendicular to c. So the crystal would probably distort at 0 K, unless zero-point motion prevents it. Heat can make such a structure stable, which harmonic phonons can't show.", "The optical frequencies at Γ are without the shift of the longitudinal modes, which takes none above the highest.", "The sums over the modes don't count as values, since they need every mode to be real. With every imaginary mode taken as a real one of the same size, the sums over the zone give a mean frequency of 150 cm⁻¹, a zero-point energy of 27.8 meV per atom, and at 298 K an entropy of 36.5 and a heat capacity of 23.7 J/(K·mol of atoms). The lowest gap in the spectrum runs from 183 to 194 cm⁻¹."]}, "run_times": {"this_property": ["Our DFT code, r²SCAN+rVV10 single point (9 atoms, 288 k-points): 30 s on 4 vCPUs (Intel Xeon).", "Our DFT code, r²SCAN+rVV10 single point, 63 runs: from 13 s (9 atoms, 288 k-points) to 75 s (18 atoms, 144 k-points) on 16 vCPUs, summing to 43 min.", "Our DFT code, r²SCAN DFPT permittivity and Born charges with their ground state (9 atoms, 144 k-points, further k-points of its own for the field's response): 48 s on 16 vCPUs (Intel Xeon).", "phonopy, phonon spectrum and thermal properties from given force constants (9 atoms): 2 s on 4 vCPUs (AMD EPYC).", "phonopy, phonon density of states from given force constants (9 atoms): 1 s on 4 vCPUs (AMD EPYC).", "phonopy, phonon dispersion from given force constants (9 atoms): 1 s on 4 vCPUs (AMD EPYC).", "Together these used 12 vCPU-hours."]}}